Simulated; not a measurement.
{"formula": "Na6ZnSn2", "space_group": "C2/m", "property": "surface energy and work function", "of": {"face": "(0 0 1)", "termination": "Na, with Na at 1.25 Å and Sn at 1.46 Å beneath it as cut"}, "method": {"name": "r²SCAN on a slab", "program": "dft", "known_error": "In our r²SCAN tests, work functions were 0.2 eV too low on average and up to 0.7 (37 faces of 16 crystals), and five elements' mean surface energies within 21% of measurement; compounds' are untested."}, "notes": ["The surface stress is rough: in our test on one face of a metal, it went from 0.8 to 1.9 N/m with the mesh and the thickness.", "The slab is bare and stoichiometric. A learned potential (PET-OMat) chose its cut and starting positions, from which r²SCAN relaxed it. A reconstruction may have been missed, and no other thickness was tried.", "The values leave out spin–orbit coupling."], "caution": "Some of these results are doubtful; see the notes after them.", "structure": {"cell": {"a": 10.017, "b": 5.459, "c": 9.329, "beta": 98.34}, "sites": [["Na", "4i", 0.1743, 0, 0.5916], ["Na", "4i", 0.2929, 0, 0.9305], ["Na", "4i", 0.4701, 0, 0.2729], ["Zn", "2a", 0, 0, 0], ["Sn", "4i", 0.145, 0, 0.2496]], "relaxed_in": "r²SCAN", "starting_structure": "a measured one from the Crystallography Open Database", "slab": {"atoms": 18, "thickness_A": 18.5, "surface_cell": {"a": 5.46, "b": 5.7, "gamma": 118.6}}}, "values": {"surface_energy_J_per_m2": 0.27, "work_function_eV": null, "tensile_surface_stress_averaged_over_directions_N_per_m": 0.2, "outer_atoms_move_out_from_slab_middle_A": {"Na": -0.32}}, "ground_state": {"method": "r²SCAN", "program": "dft", "energy_above_hull_meV_per_atom": 0, "magnetic_order": "none"}, "notes_on_the_results": {"notes": ["The crystal has next to no gap, but the slab has one of 0.23 eV, and its Fermi level is taken at the middle of that. So its levels are unreliable, and aren't given as values.", "The atoms of so soft a crystal can stay where the learned potential left them, with forces under the limit, so the outer atoms' moves are unsure.", "The cut breaks 11.0 Na–Na (3.66 Å) and 7.3 Na–Sn (3.16 Å) bonds per nm², besides 3.7 Na–Na (4.19 Å) contacts, for the two new faces together.", "The remaining notes are on the crystal's structure and ground state.", "In r²SCAN, a gap as narrow as this crystal's is often half the real one, or less."]}, "run_times": {"this_property": ["The learned potential PET-OMat, first guess at the structure, which DFT may not use (9 atoms): 10 s on 4 vCPUs (AMD EPYC).", "The learned potential PET-OMat, screening and relaxations of candidate slabs, 3 runs (at most 128 atoms): from 29 s (1 face) to 4.5 min (15 faces) on 16 vCPUs (Intel Xeon), summing to 6.0 min.", "r²SCAN relaxation in a fixed cell, 3 runs (cell with vacuum, 4 steps): from 9 s (18 atoms, 49 k-points) to 66 s (36 atoms, 16 k-points) on 16 vCPUs, summing to 97 s.", "r²SCAN single point, 6 runs: from 12 s (9 atoms, 864 k-points) to 1.7 min (36 atoms, 36 k-points, cell with vacuum) on 16 vCPUs, summing to 4.3 min.", "r²SCAN single point with band energies, 2 runs (cell with vacuum): 21 s (18 atoms, 100 k-points, bands at 24 k-points) and 68 s (36 atoms, 36 k-points, bands at 14 k-points) on 16 vCPUs.", "Together these used 3.6 vCPU-hours.", "These runs were for 3 cuts of its faces together."]}}